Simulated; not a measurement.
{"formula": "Rh2ZnB", "space_group": "R3m", "property": "plasma frequency and Fermi velocity", "method": {"name": "r²SCAN", "program": "The DFT code and BoltzTraP2 26.3.1", "known_error": "In our tests on 28 metals, its plasma frequencies missed the measured ones by 13% in the median and were mostly too high, most of all in the magnets Fe and FeSn, at 1.7 and 2.6 times the measured."}, "notes": ["BoltzTraP2 interpolated the bands from 512 irreducible k-points. The sums over the Fermi surface are at 300 K, without spin–orbit coupling. The plasma frequency is Drude's, unscreened. All electrons are taken to have one mean free path λ, which isn't calculated. Correlations that make electrons heavier are left out."], "caution": "The crystal's structure or ground state is in some doubt; see the notes after the results.", "structure": {"cell": {"a": 2.953, "c": 19.593}, "sites": [["Rh", "3a", 0, 0, 0], ["Rh", "3a", 0, 0, 0.2071], ["Zn", "3a", 0, 0, 0.4374], ["B", "3a", 0, 0, 0.6034]], "relaxed_in": "r²SCAN", "starting_structure": "a calculated one from the Alexandria database"}, "values": {"plasma_frequency_eV": 6.0, "rms_fermi_velocity_1e5_m_per_s": 6.08, "resistivity_times_mean_free_path_1e-16_ohm_m2": 8.71, "lowest_plasma_frequency_eV": 5.96, "highest_plasma_frequency_eV": 6.02, "resistivity_times_mean_free_path_along_best_axis_1e-16_ohm_m2": 7.84, "resistivity_times_mean_free_path_along_worst_axis_1e-16_ohm_m2": 11.2}, "ground_state": {"method": "r²SCAN", "program": "dft", "energy_above_hull_meV_per_atom": 109, "magnetic_order": "none"}, "notes_on_the_results": {"notes": ["The plasma frequency is 6.02 eV in the ab plane and 5.96 along c, with a root mean square of 6.00. On their own k-mesh, these sums have 0.46 states per eV and atom at the Fermi level.", "The resistivity times λ is 7.84 × 10⁻¹⁶ Ω m² in the ab plane and 11.2 along c, with a harmonic mean of 8.71.", "The remaining notes are on the crystal's structure and ground state.", "The crystal lies 109 meV per atom above another structure of this formula, one from OQMD in space group Cmcm."]}, "run_times": {"this_property": ["r²SCAN single point with band energies, 3 runs (4 atoms, 968 k-points): from 22 s (bands at 169 k-points) to 38 s (bands at 512 k-points) on 4 vCPUs (Intel Xeon), summing to 91 s.", "BoltzTraP2, band interpolation and Boltzmann transport, 2 runs (4 atoms, 4 bands): 12 s (169 irreducible k-points) and 13 s (512 irreducible k-points) on 4 vCPUs (AMD EPYC).", "Together these used 7.7 vCPU-minutes."]}}